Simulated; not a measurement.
{"material": "amorphous Si₀.₅Ta₀.₅O₁.₉₃N₀.₂₁ on 4H-SiC", "family": "amorphous insulators on GaN and silicon carbide", "design": {"channel": "4H-SiC", "host": "Ta", "guest": "Si", "share": 0.5, "nitrogen": 0.1}, "what": "one periodic stack of amorphous Si₀.₅Ta₀.₅O₁.₉₃N₀.₂₁ and 4H-SiC(0001), with two interfaces", "formula": "Ta16C120H24N8O72Si136", "method": "Quenched from the melt with the learned potential PET-MAD, and partly relaxed in r²SCAN with the channel's inner planes held. The barriers use this stack's line-up, HSE06 edges for the channel, and dielectric-dependent PBE0 edges for the vibrating glass. The channel is two mirrored halves, whose backs are capped with hydrogen and face each other across a gap.", "check_against_measurements": {"summary": "Barriers for holes were compared with 18 photoemission values from three groups, mostly of simple oxides on GaN. A change of insulator within one group's values was 0.63 eV off, against 1.03 eV for predicting no change, but among the metal oxides alone it was hardly better than predicting no change. Barriers for electrons failed the same check (1.6 eV off, no better than no change), and oxynitrides, the interface's own dipole and the other properties are unchecked.", "properties": {"barrier for holes": {"bar": "missed, with an error in a change of 0.63 eV, where 0.5 was allowed and predicting no change gives 1.03", "least_change_taken_as_resolved": "0.65 eV"}}, "failed": {"barrier for electrons": "an error in a change of 1.63 eV, against a bar of 0.50 and 1.60 for predicting no change"}}, "known_limit": "Against 12 measured cases on GaN and SiC, ten of this method's conduction edges were within about 0.8 eV, as often high as low. MgO's was about 3 eV too low, and that of an oxide of Al and Ti 1.5 eV too high. So a change in the barrier for electrons between insulators was no better than predicting none.", "caveats": ["By our own rule, a cell is partly crystallised if its cations' strongest Bragg peak is over half a perfect crystal's. Glassy ones have 0.15 to 0.4 of it, and some lie between.", "The hybrid's gaps of these glasses can miss those of real films by about 2 eV either way. Silica's is 9.9 eV against a measured 8.9 (Afanas'ev and Stesmans, 2000), and MgO's barriers on GaN are 2.3 eV for holes and 0.1 for electrons, against a measured 1.2 and 2.8 (Supardan and colleagues, 2019)."], "against_photoemission": "This very pair wasn't compared. In the check's SiO₂ on 4H-SiC, the insulator's conduction edge over the channel's valence edge is 0.13 eV above one group's measured value, and the barrier for holes is 0.88 eV above one group's measured value. Nitrogen moves the valence edge, and this design may miss by another amount.", "quench_ps": 13.8, "partly_crystallised": false, "strongest_bragg_peak_of_the_cations": 0.328, "barriers_ev": {"electrons": 0.949, "holes": 2.067}, "r2scan_gap_at_one_k_point_ev": 2.394, "largest_force_left_ev_angstrom": 0.117, "structure_from_learned_potential": {"lattice_angstrom": [[9.228, 5.328, 0.0], [-9.228, 5.328, 0.0], [0.0, 0.0, 45.759]], "sites_fractional": [["Si", 0.9942, 0.5017, 0.6003], ["Si", 0.1569, 0.8297, 0.6006], ["Si", 0.9942, 0.0009, 0.5985], ["Si", 0.166, 0.3298, 0.6003], ["Si", 0.3286, 0.6678, 0.5975], ["Si", 0.3317, 0.1735, 0.6001], ["Si", 0.5007, 0.5036, 0.5969], ["Si", 0.6677, 0.8397, 0.5969], ["Si", 0.4951, 0.005, 0.5988], ["Si", 0.6633, 0.3327, 0.5972], ["Si", 0.8252, 0.6646, 0.5979], ["Si", 0.8301, 0.166, 0.5976], ["C", 0.161, 0.6667, 0.5853], ["C", 0.3252, 0.0002, 0.5865], ["C", 0.1638, 0.1656, 0.5854], ["C", 0.3304, 0.4994, 0.5856], ["C", 0.4971, 0.8368, 0.5857], ["C", 0.498, 0.3356, 0.5839], ["C", 0.6641, 0.6703, 0.5839], ["C", 0.8326, 0.003, 0.5828], ["C", 0.6643, 0.1667, 0.5841], ["C", 0.83, 0.5003, 0.5848], ["C", 0.9938, 0.8325, 0.5858], ["C", 0.0001, 0.3361, 0.5871], ["Si", 0.1652, 0.6667, 0.5441], ["Si", 0.3313, 0.9999, 0.5446], ["Si", 0.1664, 0.1664, 0.5441], ["Si", 0.3323, 0.4993, 0.5439], ["Si", 0.4996, 0.8345, 0.5439], ["Si", 0.4994, 0.3333, 0.5434], ["Si", 0.6666, 0.6673, 0.5431], ["Si", 0.8335, 0.0006, 0.5429], ["Si", 0.6662, 0.1663, 0.5434], ["Si", 0.833, 0.5, 0.5437], ["Si", 0.9992, 0.8334, 0.5441], ["Si", 0.0005, 0.3342, 0.5446], ["C", 0.1667, 0.5, 0.5302], ["C", 0.3333, 0.8333, 0.5302], ["C", 0.1667, 1.0, 0.5302], ["C", 0.3333, 0.3333, 0.5302], ["C", 0.5, 0.6667, 0.5302], ["C", 0.5, 0.1667, 0.5302], ["C", 0.6667, 0.5, 0.5302], ["C", 0.8333, 0.8333, 0.5302], ["C", 0.6667, 1.0, 0.5302], ["C", 0.8333, 0.3333, 0.5302], ["C", 0.0, 0.6667, 0.5302], ["C", 0.0, 0.1667, 0.5302], ["Si", 0.1667, 0.5, 0.4888], ["Si", 0.3333, 0.8333, 0.4888], ["Si", 0.1667, 1.0, 0.4888], ["Si", 0.3333, 0.3333, 0.4888], ["Si", 0.5, 0.6667, 0.4888], ["Si", 0.5, 0.1667, 0.4888], ["Si", 0.6667, 0.5, 0.4888], ["Si", 0.8333, 0.8333, 0.4888], ["Si", 0.6667, 1.0, 0.4888], ["Si", 0.8333, 0.3333, 0.4888], ["Si", 0.0, 0.6667, 0.4888], ["Si", 0.0, 0.1667, 0.4888], ["C", 0.1667, 0.6667, 0.475], ["C", 0.3333, 0.0, 0.475], ["C", 0.1667, 0.1667, 0.475], ["C", 0.3333, 0.5, 0.475], ["C", 0.5, 0.8333, 0.475], ["C", 0.5, 0.3333, 0.475], ["C", 0.6667, 0.6667, 0.475], ["C", 0.8333, 0.0, 0.475], ["C", 0.6667, 0.1667, 0.475], ["C", 0.8333, 0.5, 0.475], ["C", 0.0, 0.8333, 0.475], ["C", 0.0, 0.3333, 0.475], ["Si", 0.1667, 0.6667, 0.4338], ["Si", 0.3333, 0.0, 0.4338], ["Si", 0.1667, 0.1667, 0.4338], ["Si", 0.3333, 0.5, 0.4338], ["Si", 0.5, 0.8333, 0.4338], ["Si", 0.5, 0.3333, 0.4338], ["Si", 0.6667, 0.6667, 0.4338], ["Si", 0.8333, 0.0, 0.4338], ["Si", 0.6667, 0.1667, 0.4338], ["Si", 0.8333, 0.5, 0.4338], ["Si", 0.0, 0.8333, 0.4338], ["Si", 0.0, 0.3333, 0.4338], ["C", 1.0, 0.5, 0.4202], ["C", 0.1667, 0.8333, 0.4202], ["C", 0.0, 0.0, 0.4202], ["C", 0.1667, 0.3333, 0.4202], ["C", 0.3333, 0.6667, 0.4202], ["C", 0.3333, 0.1667, 0.4202], ["C", 0.5, 0.5, 0.4202], ["C", 0.6667, 0.8333, 0.4202], ["C", 0.5, 1.0, 0.4202], ["C", 0.6667, 0.3333, 0.4202], ["C", 0.8333, 0.6667, 0.4202], ["C", 0.8333, 0.1667, 0.4202], ["Si", 1.0, 0.5, 0.3788], ["Si", 0.1667, 0.8333, 0.3788], ["Si", 0.0, 0.0, 0.3788], ["Si", 0.1667, 0.3333, 0.3788], ["Si", 0.3333, 0.6667, 0.3788], ["Si", 0.3333, 0.1667, 0.3788], ["Si", 0.5, 0.5, 0.3788], ["Si", 0.6667, 0.8333, 0.3788], ["Si", 0.5, 1.0, 0.3788], ["Si", 0.6667, 0.3333, 0.3788], ["Si", 0.8333, 0.6667, 0.3788], ["Si", 0.8333, 0.1667, 0.3788], ["C", 0.1667, 0.6667, 0.365], ["C", 0.3333, 0.0, 0.365], ["C", 0.1667, 0.1667, 0.365], ["C", 0.3333, 0.5, 0.365], ["C", 0.5, 0.8333, 0.365], ["C", 0.5, 0.3333, 0.365], ["C", 0.6667, 0.6667, 0.365], ["C", 0.8333, 0.0, 0.365], ["C", 0.6667, 0.1667, 0.365], ["C", 0.8333, 0.5, 0.365], ["C", 0.0, 0.8333, 0.365], ["C", 0.0, 0.3333, 0.365], ["H", 0.1667, 0.6667, 0.3416], ["H", 0.3333, 0.0, 0.3416], ["H", 0.1667, 0.1667, 0.3416], ["H", 0.3333, 0.5, 0.3416], ["H", 0.5, 0.8333, 0.3416], ["H", 0.5, 0.3333, 0.3416], ["H", 0.6667, 0.6667, 0.3416], ["H", 0.8333, 0.0, 0.3416], ["H", 0.6667, 0.1667, 0.3416], ["H", 0.8333, 0.5, 0.3416], ["H", 0.0, 0.8333, 0.3416], ["H", 0.0, 0.3333, 0.3416], ["Si", 0.0009, 0.5035, 0.9995], ["Si", 0.1651, 0.833, 0.0004], ["Si", 0.0027, 0.0022, 0.0013], ["Si", 0.174, 0.3341, 0.9973], ["Si", 0.3339, 0.6635, 0.9973], ["Si", 0.3351, 0.1672, 0.0006], ["Si", 0.5053, 0.4992, 0.0003], ["Si", 0.6697, 0.8369, 0.9988], ["Si", 0.4975, 0.9985, 0.9995], ["Si", 0.6699, 0.3338, 0.999], ["Si", 0.8339, 0.6716, 0.0023], ["Si", 0.8333, 0.1631, 0.999], ["C", 0.1689, 0.6662, 0.0135], ["C", 0.3329, 0.9996, 0.0139], ["C", 0.1685, 0.1685, 0.0138], ["C", 0.3363, 0.5006, 0.0125], ["C", 0.5001, 0.8321, 0.0123], ["C", 0.5036, 0.3325, 0.0142], ["C", 0.6668, 0.6695, 0.0137], ["C", 0.8348, 0.9999, 0.0143], ["C", 0.6667, 0.1651, 0.0125], ["C", 0.834, 0.5019, 0.0138], ["C", 0.0021, 0.8359, 0.0147], ["C", 0.0027, 0.3343, 0.011], ["Si", 0.1674, 0.6664, 0.0547], ["Si", 0.3333, 0.9999, 0.055], ["Si", 0.1669, 0.1675, 0.055], ["Si", 0.3334, 0.5004, 0.0543], ["Si", 0.4998, 0.8328, 0.0543], ["Si", 0.5009, 0.3331, 0.0551], ["Si", 0.6662, 0.6674, 0.0551], ["Si", 0.8332, 0.9999, 0.0551], ["Si", 0.6663, 0.1661, 0.0545], ["Si", 0.8333, 0.5, 0.0551], ["Si", 0.0008, 0.834, 0.0556], ["Si", 0.001, 0.3336, 0.0539], ["C", 0.1667, 0.5, 0.0687], ["C", 0.3333, 0.8333, 0.0687], ["C", 0.1667, 1.0, 0.0687], ["C", 0.3333, 0.3333, 0.0687], ["C", 0.5, 0.6667, 0.0687], ["C", 0.5, 0.1667, 0.0687], ["C", 0.6667, 0.5, 0.0687], ["C", 0.8333, 0.8333, 0.0687], ["C", 0.6667, 1.0, 0.0687], ["C", 0.8333, 0.3333, 0.0687], ["C", 0.0, 0.6667, 0.0687], ["C", 0.0, 0.1667, 0.0687], ["Si", 0.1667, 0.5, 0.11], ["Si", 0.3333, 0.8333, 0.11], ["Si", 0.1667, 1.0, 0.11], ["Si", 0.3333, 0.3333, 0.11], ["Si", 0.5, 0.6667, 0.11], ["Si", 0.5, 0.1667, 0.11], ["Si", 0.6667, 0.5, 0.11], ["Si", 0.8333, 0.8333, 0.11], ["Si", 0.6667, 1.0, 0.11], ["Si", 0.8333, 0.3333, 0.11], ["Si", 0.0, 0.6667, 0.11], ["Si", 0.0, 0.1667, 0.11], ["C", 0.1667, 0.6667, 0.1238], ["C", 0.3333, 0.0, 0.1238], ["C", 0.1667, 0.1667, 0.1238], ["C", 0.3333, 0.5, 0.1238], ["C", 0.5, 0.8333, 0.1238], ["C", 0.5, 0.3333, 0.1238], ["C", 0.6667, 0.6667, 0.1238], ["C", 0.8333, 0.0, 0.1238], ["C", 0.6667, 0.1667, 0.1238], ["C", 0.8333, 0.5, 0.1238], ["C", 0.0, 0.8333, 0.1238], ["C", 0.0, 0.3333, 0.1238], ["Si", 0.1667, 0.6667, 0.1651], ["Si", 0.3333, 0.0, 0.1651], ["Si", 0.1667, 0.1667, 0.1651], ["Si", 0.3333, 0.5, 0.1651], ["Si", 0.5, 0.8333, 0.1651], ["Si", 0.5, 0.3333, 0.1651], ["Si", 0.6667, 0.6667, 0.1651], ["Si", 0.8333, 0.0, 0.1651], ["Si", 0.6667, 0.1667, 0.1651], ["Si", 0.8333, 0.5, 0.1651], ["Si", 0.0, 0.8333, 0.1651], ["Si", 0.0, 0.3333, 0.1651], ["C", 1.0, 0.5, 0.1787], ["C", 0.1667, 0.8333, 0.1787], ["C", 0.0, 0.0, 0.1787], ["C", 0.1667, 0.3333, 0.1787], ["C", 0.3333, 0.6667, 0.1787], ["C", 0.3333, 0.1667, 0.1787], ["C", 0.5, 0.5, 0.1787], ["C", 0.6667, 0.8333, 0.1787], ["C", 0.5, 1.0, 0.1787], ["C", 0.6667, 0.3333, 0.1787], ["C", 0.8333, 0.6667, 0.1787], ["C", 0.8333, 0.1667, 0.1787], ["Si", 1.0, 0.5, 0.2201], ["Si", 0.1667, 0.8333, 0.2201], ["Si", 0.0, 0.0, 0.2201], ["Si", 0.1667, 0.3333, 0.2201], ["Si", 0.3333, 0.6667, 0.2201], ["Si", 0.3333, 0.1667, 0.2201], ["Si", 0.5, 0.5, 0.2201], ["Si", 0.6667, 0.8333, 0.2201], ["Si", 0.5, 1.0, 0.2201], ["Si", 0.6667, 0.3333, 0.2201], ["Si", 0.8333, 0.6667, 0.2201], ["Si", 0.8333, 0.1667, 0.2201], ["C", 0.1667, 0.6667, 0.2339], ["C", 0.3333, 0.0, 0.2339], ["C", 0.1667, 0.1667, 0.2339], ["C", 0.3333, 0.5, 0.2339], ["C", 0.5, 0.8333, 0.2339], ["C", 0.5, 0.3333, 0.2339], ["C", 0.6667, 0.6667, 0.2339], ["C", 0.8333, 0.0, 0.2339], ["C", 0.6667, 0.1667, 0.2339], ["C", 0.8333, 0.5, 0.2339], ["C", 0.0, 0.8333, 0.2339], ["C", 0.0, 0.3333, 0.2339], ["H", 0.1667, 0.6667, 0.2573], ["H", 0.3333, 0.0, 0.2573], ["H", 0.1667, 0.1667, 0.2573], ["H", 0.3333, 0.5, 0.2573], ["H", 0.5, 0.8333, 0.2573], ["H", 0.5, 0.3333, 0.2573], ["H", 0.6667, 0.6667, 0.2573], ["H", 0.8333, 0.0, 0.2573], ["H", 0.6667, 0.1667, 0.2573], ["H", 0.8333, 0.5, 0.2573], ["H", 0.0, 0.8333, 0.2573], ["H", 0.0, 0.3333, 0.2573], ["O", 0.0975, 0.4567, 0.9128], ["O", 0.8341, 0.8644, 0.9094], ["Ta", 0.9686, 0.6627, 0.9426], ["Si", 0.6558, 0.5883, 0.6554], ["O", 0.8029, 0.2519, 0.8104], ["N", 0.9607, 0.3182, 0.8652], ["Ta", 0.131, 0.2789, 0.7537], ["O", 0.016, 0.5806, 0.7562], ["Ta", 0.012, 0.3721, 0.8279], ["Si", 0.8509, 0.1364, 0.7111], ["Si", 0.9431, 0.3028, 0.9013], ["O", 0.72, 0.4677, 0.8048], ["Ta", 0.3002, 0.0579, 0.7745], ["O", 0.5037, 0.8446, 0.6747], ["O", 0.9586, 0.524, 0.829], ["N", 0.3281, 0.6787, 0.9589], ["O", 0.6864, 0.3346, 0.9638], ["O", 0.2341, 0.8634, 0.8624], ["O", 0.049, 0.7654, 0.9059], ["O", 0.2823, 0.2482, 0.902], ["O", 0.519, 0.9484, 0.8524], ["Ta", 0.8571, 0.9999, 0.9406], ["O", 0.0573, 0.991, 0.8727], ["O", 0.328, 0.6741, 0.7708], ["Si", 0.505, 0.1817, 0.6485], ["Si", 0.9442, 0.447, 0.7301], ["Si", 0.3233, 0.6868, 0.8061], ["O", 0.941, 0.1561, 0.9131], ["O", 0.688, 0.7567, 0.7313], ["O", 0.1929, 0.1481, 0.7653], ["O", 0.4413, 0.1762, 0.7442], ["N", 0.3587, 0.2059, 0.6378], ["O", 0.1766, 0.6792, 0.6834], ["Ta", 0.0944, 0.0749, 0.8353], ["Ta", 0.3698, 0.3378, 0.9398], ["Si", 0.8282, 0.0042, 0.6475], ["O", 0.5173, 0.5165, 0.633], ["O", 0.0003, 0.0047, 0.9646], ["O", 0.1269, 0.256, 0.8293], ["Ta", 0.3378, 0.661, 0.6734], ["O", 0.6537, 0.4757, 0.6792], ["Si", 0.215, 0.8694, 0.897], ["O", 0.663, 0.811, 0.8643], ["O", 0.3221, 0.6704, 0.6326], ["O", 0.7931, 0.3433, 0.7527], ["O", 0.9566, 0.7263, 0.7969], ["O", 0.6913, 0.8584, 0.6322], ["N", 0.5304, 0.306, 0.9167], ["O", 0.3819, 0.685, 0.879], ["O", 0.514, 0.4867, 0.9651], ["O", 0.3065, 0.0292, 0.909], ["O", 0.9938, 0.15, 0.7268], ["Ta", 0.2938, 0.5979, 0.9167], ["O", 0.8004, 0.6441, 0.6339], ["O", 0.1802, 0.3105, 0.6356], ["O", 0.3053, 0.8044, 0.9159], ["O", 0.1252, 0.4628, 0.731], ["O", 0.4015, 0.6826, 0.717], ["O", 0.8478, 0.6952, 0.9665], ["O", 0.201, 0.5404, 0.8204], ["Si", 0.5063, 0.7882, 0.8556], ["O", 0.8303, 0.1411, 0.9638], ["N", 0.2329, 0.0414, 0.8147], ["N", 0.8083, 0.0095, 0.6836], ["O", 0.4984, 0.1289, 0.7969], ["Ta", 0.6928, 0.2945, 0.788], ["Si", 0.3965, 0.1913, 0.8949], ["O", 0.696, 0.0282, 0.7287], ["O", 0.9783, 0.5115, 0.6359], ["O", 0.6905, 0.8546, 0.9628], ["Ta", 0.3813, 0.9963, 0.8367], ["O", 0.8352, 0.6732, 0.8497], ["O", 0.4684, 0.9785, 0.9635], ["O", 0.9716, 0.0028, 0.6341], ["O", 0.8964, 0.9453, 0.8296], ["O", 0.4044, 0.516, 0.9182], ["Si", 0.3061, 0.3201, 0.659], ["O", 0.8865, 0.2995, 0.7072], ["O", 0.8269, 0.1446, 0.633], ["O", 0.3159, 0.8361, 0.8093], ["O", 0.0335, 0.3043, 0.7824], ["O", 0.915, 0.7467, 0.7414], ["O", 0.4898, 0.0336, 0.6339], ["O", 0.5364, 0.1814, 0.6828], ["O", 0.8102, 0.5249, 0.9202], ["Si", 0.3214, 0.8352, 0.9522], ["O", 0.4289, 0.1647, 0.8612], ["O", 0.6491, 0.3158, 0.6325], ["O", 0.6324, 0.4736, 0.7326], ["O", 0.1805, 0.8723, 0.7598], ["Si", 0.6982, 0.3539, 0.9281], ["O", 0.6562, 0.7031, 0.6791], ["Ta", 0.6332, 0.8576, 0.7056], ["Ta", 0.8504, 0.8398, 0.8681], ["Si", 0.8694, 0.6003, 0.8212], ["O", 0.7896, 0.2836, 0.9136], ["O", 0.9935, 0.5226, 0.9635], ["Si", 0.2986, 0.5748, 0.7428], ["O", 0.1219, 0.8008, 0.6358], ["O", 0.332, 0.4846, 0.6712], ["O", 0.9201, 0.7533, 0.6823], ["O", 0.3265, 0.4418, 0.7503], ["O", 0.9111, 0.539, 0.7043], ["O", 0.3373, 0.1803, 0.9652], ["O", 0.473, 0.7221, 0.8227], ["Si", 0.0178, 0.7274, 0.7643], ["Ta", 0.5005, 0.2974, 0.71], ["N", 0.335, 0.2747, 0.6929], ["Ta", 0.7678, 0.6463, 0.7137], ["Ta", 0.0063, 0.6554, 0.6657], ["N", 0.1635, 0.8237, 0.9627], ["O", 0.206, 0.3379, 0.9619]]}, "structure_after_r2scan": {"lattice_angstrom": [[9.228, 5.328, 0.0], [-9.228, 5.328, 0.0], [0.0, 0.0, 45.759]], "sites_fractional": [["Si", 0.9946, 0.5, 0.6004], ["Si", 0.1586, 0.8289, 0.6008], ["Si", 0.9947, 0.9994, 0.5988], ["Si", 0.1668, 0.3284, 0.6008], ["Si", 0.3292, 0.666, 0.5979], ["Si", 0.3326, 0.1722, 0.6004], ["Si", 0.502, 0.5028, 0.5972], ["Si", 0.6677, 0.8379, 0.5971], ["Si", 0.4959, 0.0035, 0.5991], ["Si", 0.6638, 0.3312, 0.5975], ["Si", 0.8262, 0.6633, 0.5981], ["Si", 0.8305, 0.1648, 0.598], ["C", 0.162, 0.6656, 0.5856], ["C", 0.3264, 0.9993, 0.5867], ["C", 0.1642, 0.1644, 0.5857], ["C", 0.3313, 0.4983, 0.5859], ["C", 0.4974, 0.8353, 0.586], ["C", 0.4987, 0.3348, 0.5843], ["C", 0.6651, 0.6694, 0.5842], ["C", 0.8328, 0.0017, 0.5831], ["C", 0.665, 0.1656, 0.5844], ["C", 0.8303, 0.499, 0.5851], ["C", 0.9949, 0.8315, 0.5862], ["C", 0.0006, 0.3347, 0.5875], ["Si", 0.1653, 0.6664, 0.5442], ["Si", 0.3313, 0.9997, 0.5447], ["Si", 0.1664, 0.166, 0.5442], ["Si", 0.3324, 0.4989, 0.5441], ["Si", 0.4997, 0.8343, 0.544], ["Si", 0.4995, 0.3332, 0.5436], ["Si", 0.6668, 0.6672, 0.5433], ["Si", 0.8335, 0.0004, 0.543], ["Si", 0.6663, 0.1661, 0.5436], ["Si", 0.8329, 0.4997, 0.5438], ["Si", 0.9992, 0.8331, 0.5443], ["Si", 0.0007, 0.3339, 0.5447], ["C", 0.1667, 0.5, 0.5302], ["C", 0.3333, 0.8333, 0.5302], ["C", 0.1667, 1.0, 0.5302], ["C", 0.3333, 0.3333, 0.5302], ["C", 0.5, 0.6667, 0.5302], ["C", 0.5, 0.1667, 0.5302], ["C", 0.6667, 0.5, 0.5302], ["C", 0.8333, 0.8333, 0.5302], ["C", 0.6667, 1.0, 0.5302], ["C", 0.8333, 0.3333, 0.5302], ["C", 0.0, 0.6667, 0.5302], ["C", 0.0, 0.1667, 0.5302], ["Si", 0.1667, 0.5, 0.4888], ["Si", 0.3333, 0.8333, 0.4888], ["Si", 0.1667, 1.0, 0.4888], ["Si", 0.3333, 0.3333, 0.4888], ["Si", 0.5, 0.6667, 0.4888], ["Si", 0.5, 0.1667, 0.4888], ["Si", 0.6667, 0.5, 0.4888], ["Si", 0.8333, 0.8333, 0.4888], ["Si", 0.6667, 1.0, 0.4888], ["Si", 0.8333, 0.3333, 0.4888], ["Si", 0.0, 0.6667, 0.4888], ["Si", 0.0, 0.1667, 0.4888], ["C", 0.1667, 0.6667, 0.475], ["C", 0.3333, 0.0, 0.475], ["C", 0.1667, 0.1667, 0.475], ["C", 0.3333, 0.5, 0.475], ["C", 0.5, 0.8333, 0.475], ["C", 0.5, 0.3333, 0.475], ["C", 0.6667, 0.6667, 0.475], ["C", 0.8333, 0.0, 0.475], ["C", 0.6667, 0.1667, 0.475], ["C", 0.8333, 0.5, 0.475], ["C", 0.0, 0.8333, 0.475], ["C", 0.0, 0.3333, 0.475], ["Si", 0.1667, 0.6667, 0.4338], ["Si", 0.3333, 0.0, 0.4338], ["Si", 0.1667, 0.1667, 0.4338], ["Si", 0.3333, 0.5, 0.4338], ["Si", 0.5, 0.8333, 0.4338], ["Si", 0.5, 0.3333, 0.4338], ["Si", 0.6667, 0.6667, 0.4338], ["Si", 0.8333, 0.0, 0.4338], ["Si", 0.6667, 0.1667, 0.4338], ["Si", 0.8333, 0.5, 0.4338], ["Si", 0.0, 0.8333, 0.4338], ["Si", 0.0, 0.3333, 0.4338], ["C", 1.0, 0.5, 0.4202], ["C", 0.1667, 0.8333, 0.4202], ["C", 0.0, 0.0, 0.4202], ["C", 0.1667, 0.3333, 0.4202], ["C", 0.3333, 0.6667, 0.4202], ["C", 0.3333, 0.1667, 0.4202], ["C", 0.5, 0.5, 0.4202], ["C", 0.6667, 0.8333, 0.4202], ["C", 0.5, 1.0, 0.4202], ["C", 0.6667, 0.3333, 0.4202], ["C", 0.8333, 0.6667, 0.4202], ["C", 0.8333, 0.1667, 0.4202], ["Si", 1.0, 0.5, 0.3788], ["Si", 0.1667, 0.8333, 0.3788], ["Si", 0.0, 0.0, 0.3788], ["Si", 0.1667, 0.3333, 0.3788], ["Si", 0.3333, 0.6667, 0.3788], ["Si", 0.3333, 0.1667, 0.3788], ["Si", 0.5, 0.5, 0.3788], ["Si", 0.6667, 0.8333, 0.3788], ["Si", 0.5, 1.0, 0.3788], ["Si", 0.6667, 0.3333, 0.3788], ["Si", 0.8333, 0.6667, 0.3788], ["Si", 0.8333, 0.1667, 0.3788], ["C", 0.1667, 0.6667, 0.365], ["C", 0.3333, 0.0, 0.365], ["C", 0.1667, 0.1667, 0.365], ["C", 0.3333, 0.5, 0.365], ["C", 0.5, 0.8333, 0.365], ["C", 0.5, 0.3333, 0.365], ["C", 0.6667, 0.6667, 0.365], ["C", 0.8333, 0.0, 0.365], ["C", 0.6667, 0.1667, 0.365], ["C", 0.8333, 0.5, 0.365], ["C", 0.0, 0.8333, 0.365], ["C", 0.0, 0.3333, 0.365], ["H", 0.1667, 0.6667, 0.3416], ["H", 0.3333, 0.0, 0.3416], ["H", 0.1667, 0.1667, 0.3416], ["H", 0.3333, 0.5, 0.3416], ["H", 0.5, 0.8333, 0.3416], ["H", 0.5, 0.3333, 0.3416], ["H", 0.6667, 0.6667, 0.3416], ["H", 0.8333, 0.0, 0.3416], ["H", 0.6667, 0.1667, 0.3416], ["H", 0.8333, 0.5, 0.3416], ["H", 0.0, 0.8333, 0.3416], ["H", 0.0, 0.3333, 0.3416], ["Si", 0.0017, 0.5028, 0.9999], ["Si", 0.1663, 0.8324, 0.0008], ["Si", 0.0036, 0.0013, 0.0017], ["Si", 0.1747, 0.3331, 0.998], ["Si", 0.3348, 0.6629, 0.9978], ["Si", 0.3362, 0.1666, 0.0011], ["Si", 0.5059, 0.4978, 0.0005], ["Si", 0.6708, 0.8361, 0.9993], ["Si", 0.4983, 0.9977, 0.9998], ["Si", 0.671, 0.3327, 0.9994], ["Si", 0.835, 0.6701, 0.0026], ["Si", 0.8344, 0.1625, 0.9993], ["C", 0.1697, 0.6655, 0.0138], ["C", 0.334, 0.9994, 0.0141], ["C", 0.1692, 0.1674, 0.014], ["C", 0.3375, 0.5, 0.0127], ["C", 0.5013, 0.8317, 0.0126], ["C", 0.5048, 0.3318, 0.0143], ["C", 0.6676, 0.6682, 0.0137], ["C", 0.836, 0.9995, 0.0146], ["C", 0.6676, 0.1642, 0.0126], ["C", 0.8346, 0.5008, 0.014], ["C", 0.0027, 0.8351, 0.0149], ["C", 0.0037, 0.3339, 0.0111], ["Si", 0.1675, 0.6662, 0.0548], ["Si", 0.3334, 0.9998, 0.0551], ["Si", 0.1669, 0.1671, 0.0551], ["Si", 0.3337, 0.5002, 0.0544], ["Si", 0.5, 0.8326, 0.0544], ["Si", 0.5011, 0.3329, 0.0551], ["Si", 0.6663, 0.6671, 0.0551], ["Si", 0.8334, 0.9997, 0.0552], ["Si", 0.6663, 0.1657, 0.0545], ["Si", 0.8332, 0.4998, 0.0551], ["Si", 0.0009, 0.834, 0.0556], ["Si", 0.0011, 0.3335, 0.054], ["C", 0.1667, 0.5, 0.0687], ["C", 0.3333, 0.8333, 0.0687], ["C", 0.1667, 1.0, 0.0687], ["C", 0.3333, 0.3333, 0.0687], ["C", 0.5, 0.6667, 0.0687], ["C", 0.5, 0.1667, 0.0687], ["C", 0.6667, 0.5, 0.0687], ["C", 0.8333, 0.8333, 0.0687], ["C", 0.6667, 1.0, 0.0687], ["C", 0.8333, 0.3333, 0.0687], ["C", 0.0, 0.6667, 0.0687], ["C", 0.0, 0.1667, 0.0687], ["Si", 0.1667, 0.5, 0.11], ["Si", 0.3333, 0.8333, 0.11], ["Si", 0.1667, 1.0, 0.11], ["Si", 0.3333, 0.3333, 0.11], ["Si", 0.5, 0.6667, 0.11], ["Si", 0.5, 0.1667, 0.11], ["Si", 0.6667, 0.5, 0.11], ["Si", 0.8333, 0.8333, 0.11], ["Si", 0.6667, 1.0, 0.11], ["Si", 0.8333, 0.3333, 0.11], ["Si", 0.0, 0.6667, 0.11], ["Si", 0.0, 0.1667, 0.11], ["C", 0.1667, 0.6667, 0.1238], ["C", 0.3333, 0.0, 0.1238], ["C", 0.1667, 0.1667, 0.1238], ["C", 0.3333, 0.5, 0.1238], ["C", 0.5, 0.8333, 0.1238], ["C", 0.5, 0.3333, 0.1238], ["C", 0.6667, 0.6667, 0.1238], ["C", 0.8333, 0.0, 0.1238], ["C", 0.6667, 0.1667, 0.1238], ["C", 0.8333, 0.5, 0.1238], ["C", 0.0, 0.8333, 0.1238], ["C", 0.0, 0.3333, 0.1238], ["Si", 0.1667, 0.6667, 0.1651], ["Si", 0.3333, 0.0, 0.1651], ["Si", 0.1667, 0.1667, 0.1651], ["Si", 0.3333, 0.5, 0.1651], ["Si", 0.5, 0.8333, 0.1651], ["Si", 0.5, 0.3333, 0.1651], ["Si", 0.6667, 0.6667, 0.1651], ["Si", 0.8333, 0.0, 0.1651], ["Si", 0.6667, 0.1667, 0.1651], ["Si", 0.8333, 0.5, 0.1651], ["Si", 0.0, 0.8333, 0.1651], ["Si", 0.0, 0.3333, 0.1651], ["C", 1.0, 0.5, 0.1787], ["C", 0.1667, 0.8333, 0.1787], ["C", 0.0, 0.0, 0.1787], ["C", 0.1667, 0.3333, 0.1787], ["C", 0.3333, 0.6667, 0.1787], ["C", 0.3333, 0.1667, 0.1787], ["C", 0.5, 0.5, 0.1787], ["C", 0.6667, 0.8333, 0.1787], ["C", 0.5, 1.0, 0.1787], ["C", 0.6667, 0.3333, 0.1787], ["C", 0.8333, 0.6667, 0.1787], ["C", 0.8333, 0.1667, 0.1787], ["Si", 1.0, 0.5, 0.2201], ["Si", 0.1667, 0.8333, 0.2201], ["Si", 0.0, 0.0, 0.2201], ["Si", 0.1667, 0.3333, 0.2201], ["Si", 0.3333, 0.6667, 0.2201], ["Si", 0.3333, 0.1667, 0.2201], ["Si", 0.5, 0.5, 0.2201], ["Si", 0.6667, 0.8333, 0.2201], ["Si", 0.5, 1.0, 0.2201], ["Si", 0.6667, 0.3333, 0.2201], ["Si", 0.8333, 0.6667, 0.2201], ["Si", 0.8333, 0.1667, 0.2201], ["C", 0.1667, 0.6667, 0.2339], ["C", 0.3333, 0.0, 0.2339], ["C", 0.1667, 0.1667, 0.2339], ["C", 0.3333, 0.5, 0.2339], ["C", 0.5, 0.8333, 0.2339], ["C", 0.5, 0.3333, 0.2339], ["C", 0.6667, 0.6667, 0.2339], ["C", 0.8333, 0.0, 0.2339], ["C", 0.6667, 0.1667, 0.2339], ["C", 0.8333, 0.5, 0.2339], ["C", 0.0, 0.8333, 0.2339], ["C", 0.0, 0.3333, 0.2339], ["H", 0.1667, 0.6667, 0.2573], ["H", 0.3333, 0.0, 0.2573], ["H", 0.1667, 0.1667, 0.2573], ["H", 0.3333, 0.5, 0.2573], ["H", 0.5, 0.8333, 0.2573], ["H", 0.5, 0.3333, 0.2573], ["H", 0.6667, 0.6667, 0.2573], ["H", 0.8333, 0.0, 0.2573], ["H", 0.6667, 0.1667, 0.2573], ["H", 0.8333, 0.5, 0.2573], ["H", 0.0, 0.8333, 0.2573], ["H", 0.0, 0.3333, 0.2573], ["O", 0.0974, 0.4529, 0.9125], ["O", 0.8385, 0.8623, 0.9099], ["Ta", 0.9701, 0.6619, 0.9425], ["Si", 0.6586, 0.5872, 0.6557], ["O", 0.8029, 0.2525, 0.8097], ["N", 0.956, 0.3048, 0.8652], ["Ta", 0.1298, 0.2693, 0.754], ["O", 0.0198, 0.5762, 0.7564], ["Ta", 0.0104, 0.365, 0.8281], ["Si", 0.8496, 0.1319, 0.7107], ["Si", 0.9447, 0.2988, 0.9015], ["O", 0.7261, 0.4655, 0.8047], ["Ta", 0.3038, 0.054, 0.7747], ["O", 0.5005, 0.8365, 0.6754], ["O", 0.9578, 0.5159, 0.8318], ["N", 0.3283, 0.6768, 0.9593], ["O", 0.6888, 0.333, 0.9642], ["O", 0.2392, 0.8633, 0.8626], ["O", 0.0504, 0.7657, 0.9059], ["O", 0.2881, 0.2496, 0.9022], ["O", 0.5236, 0.944, 0.8529], ["Ta", 0.8584, 0.9975, 0.9411], ["O", 0.0634, 0.9896, 0.8733], ["O", 0.3308, 0.6666, 0.7714], ["Si", 0.5065, 0.1791, 0.6487], ["Si", 0.9459, 0.4432, 0.7299], ["Si", 0.3242, 0.6803, 0.8066], ["O", 0.9453, 0.1548, 0.9138], ["O", 0.6922, 0.756, 0.7318], ["O", 0.1928, 0.1386, 0.7652], ["O", 0.4546, 0.1825, 0.7459], ["N", 0.3605, 0.2038, 0.6386], ["O", 0.1756, 0.6734, 0.6842], ["Ta", 0.1012, 0.0755, 0.8362], ["Ta", 0.3695, 0.335, 0.9403], ["Si", 0.8287, 0.0019, 0.6474], ["O", 0.5211, 0.5166, 0.6334], ["O", 0.0018, 0.0035, 0.965], ["O", 0.1349, 0.2577, 0.8323], ["Ta", 0.3356, 0.6534, 0.6738], ["O", 0.6544, 0.4741, 0.6798], ["Si", 0.2165, 0.8696, 0.8969], ["O", 0.6658, 0.8046, 0.8648], ["O", 0.3207, 0.6649, 0.6332], ["O", 0.7979, 0.3405, 0.7523], ["O", 0.9678, 0.7211, 0.798], ["O", 0.6911, 0.8558, 0.6326], ["N", 0.5332, 0.3026, 0.9173], ["O", 0.3867, 0.6839, 0.8795], ["O", 0.5148, 0.4838, 0.9653], ["O", 0.3073, 0.0283, 0.9096], ["O", 0.9869, 0.1412, 0.7281], ["Ta", 0.2944, 0.5961, 0.9167], ["O", 0.8038, 0.6432, 0.6346], ["O", 0.1822, 0.3086, 0.6362], ["O", 0.3054, 0.8028, 0.9161], ["O", 0.1252, 0.4546, 0.732], ["O", 0.4018, 0.6736, 0.7176], ["O", 0.8499, 0.6927, 0.9667], ["O", 0.1984, 0.5353, 0.8206], ["Si", 0.5101, 0.7834, 0.8558], ["O", 0.8327, 0.1393, 0.9642], ["N", 0.2379, 0.0383, 0.8147], ["N", 0.8092, 0.0059, 0.6836], ["O", 0.5, 0.1233, 0.7981], ["Ta", 0.6914, 0.2918, 0.787], ["Si", 0.4, 0.1896, 0.8952], ["O", 0.6937, 0.0239, 0.7281], ["O", 0.9794, 0.5095, 0.6362], ["O", 0.692, 0.8535, 0.9634], ["Ta", 0.3885, 0.994, 0.8368], ["O", 0.8395, 0.67, 0.85], ["O", 0.4685, 0.9757, 0.9638], ["O", 0.9724, 0.0007, 0.6345], ["O", 0.9028, 0.9461, 0.8307], ["O", 0.4046, 0.515, 0.9191], ["Si", 0.306, 0.314, 0.6597], ["O", 0.8897, 0.2964, 0.7067], ["O", 0.8275, 0.1429, 0.6334], ["O", 0.3189, 0.83, 0.8101], ["O", 0.0357, 0.2876, 0.7843], ["O", 0.9158, 0.7425, 0.743], ["O", 0.4908, 0.0307, 0.6344], ["O", 0.5375, 0.1802, 0.6833], ["O", 0.8123, 0.5225, 0.9204], ["Si", 0.3222, 0.833, 0.9522], ["O", 0.4312, 0.1601, 0.8617], ["O", 0.6499, 0.3135, 0.633], ["O", 0.6356, 0.4734, 0.7334], ["O", 0.1853, 0.867, 0.7601], ["Si", 0.7013, 0.3518, 0.9285], ["O", 0.6609, 0.7025, 0.6796], ["Ta", 0.6333, 0.852, 0.7057], ["Ta", 0.8551, 0.8369, 0.8683], ["Si", 0.8742, 0.5954, 0.8219], ["O", 0.7926, 0.2808, 0.9143], ["O", 0.9938, 0.5225, 0.964], ["Si", 0.2997, 0.566, 0.7434], ["O", 0.1268, 0.8024, 0.6365], ["O", 0.3366, 0.4797, 0.6722], ["O", 0.9241, 0.7519, 0.6831], ["O", 0.326, 0.4329, 0.7515], ["O", 0.9119, 0.5365, 0.7047], ["O", 0.3394, 0.1784, 0.9656], ["O", 0.4723, 0.7118, 0.8234], ["Si", 0.0229, 0.7231, 0.7648], ["Ta", 0.5044, 0.2975, 0.7103], ["N", 0.3351, 0.2698, 0.6942], ["Ta", 0.7725, 0.6453, 0.7144], ["Ta", 0.0093, 0.6553, 0.6653], ["N", 0.1645, 0.8217, 0.9631], ["O", 0.2075, 0.3358, 0.9626]]}, "definitions": "The barrier for holes is the channel's valence edge less the insulator's, and that for electrons is the insulator's conduction edge less the channel's. By our own rule, the glass's valence edge passes over one filled level for every 20 anions, which in oxides usually puts it 0.2 to 0.7 eV under the highest, and with nitrogen can put it further. Its conduction edge passes over up to as many empty levels that are spread over fewer than ten atoms.", "run_times": ["r²SCAN and HSE06 on the channel's crystal (8 atoms): 8 s on 16 vCPUs (Intel Xeon).", "melt, quench and vibrations of the glass with PET-MAD, 6 runs (107 atoms): 2,102 to 2,209 s each on 4 vCPUs (AMD EPYC).", "r²SCAN relaxation of the glass in the DFT code, 6 runs (107 atoms): 176 to 230 s each on 16 vCPUs (AMD EPYC, Intel Xeon).", "levels of the glass in the DFT code, once with HSE06 and twice with dielectric-dependent PBE0, 6 runs (107 atoms): 232 to 495 s each on 16 vCPUs (AMD EPYC, Intel Xeon).", "melt and quench of the insulator on the channel with PET-MAD, 10 runs (280 atoms): 1,139 to 3,876 s each on 16 vCPUs (AMD EPYC).", "r²SCAN relaxation of the stack in the DFT code, 10 runs (376 atoms): 168 to 391 s each on 16 vCPUs (AMD EPYC)."]}